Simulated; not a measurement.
{"formula": "BaRh3Ge2", "space_group": "P6/mmm", "property": "relaxed structure and formation energy", "method": {"name": "r²SCAN", "program": "dft", "known_error": "On alloys and other crystals with few anions or none in our tests, it missed measured formation enthalpies by 0.05 eV per atom and volumes by 1.5% on average. Its competing phases and elements may have used any of our builds. Put on one zero, their energies agreed within 0.13 meV per atom in nine of ten, but about one magnetic run in fifty ended in another state."}, "notes": ["A learned potential took the relaxation's first steps, and DFT finished it. No distortion of lower symmetry was looked for, except any that an order of spins or orbitals brings, so the crystal may be unstable against one.", "The hull is built from a list of measured and predicted phases of these elements, in the same method. Most of those were relaxed by a learned potential and then loosely by DFT, which in a few left the potential's cell as it was.", "In our tests the cohesive energies of 22 transition metals missed by 0.4 eV per atom on average, and a compound carries its elements' errors in proportion.", "The states at the Fermi level are averaged over about 0.1 eV.", "The formation energy is relative to bcc Ba, fcc Rh and diamond Ge."], "structure": {"cell": {"a": 5.876, "c": 3.671}, "sites": [["Ba", "1a", 0, 0, 0], ["Rh", "3g", 0.5, 0, 0.5], ["Ge", "2c", "1/3", "2/3", 0]], "relaxed_in": "r²SCAN", "before_relaxation": {"source": "a calculated one from the Alexandria database", "space_group": "P6/mmm", "cell": {"a": 5.901, "c": 3.731}, "sites": [["Ba", "1a", 0, 0, 0], ["Rh", "3g", 0.5, 0, 0.5], ["Ge", "2c", "1/3", "2/3", 0]]}}, "values": {"formation_energy_eV_per_atom": -0.709, "energy_above_hull_meV_per_atom": 6, "cohesive_energy_eV_per_atom": 5.06, "band_gap_eV": 0.0, "states_at_fermi_level_per_eV_per_atom": 0.27, "unenhanced_sommerfeld_coefficient_mJ_per_K2_per_mol_of_atoms": 0.64, "density_g_per_cm3": 8.94, "volume_Å3_per_atom": 18.3, "magnetic_order": "none", "dimensions_of_bonding": 3, "is_polar": false, "nearest_neighbours_Å": {"Rh–Ge": 2.5, "Ba–Ge": 3.39}, "neighbours": {"Ba": "6 Ge at 3.39 Å, 12 Rh at 3.46 Å and 2 Ba at 3.67 Å", "Rh": "4 Ge at 2.50 Å, 4 Rh at 2.94 Å and 4 Ba at 3.46 Å", "Ge": "6 Rh at 2.50 Å, 3 Ba at 3.39 Å and 3 Ge at 3.39 Å"}, "lowest_mixture_of_other_formulas": [{"formula": "BaRh2Ge2", "space_group": "I4/mmm", "share_of_atoms": 0.833, "formation_energy_eV_per_atom": -0.824, "structure_is_from": "the Materials Project"}, {"formula": "Rh", "share_of_atoms": 0.167}], "energy_above_that_mixture_meV_per_atom": -23}, "notes_on_the_results": {"notes": ["The crystal lies 6 meV per atom above another structure of this formula, one from our own calculations in space group Imma. That structure has a formation energy of −0.715 eV per atom and 18.2 Å³ per atom, and is listed with 12 atoms in its primitive cell. On its own mesh of k-points, that structure's gap is zero in r²SCAN.", "The relaxed crystal is itself among the listed phases, one from Alexandria.", "No lower state came from starting with parallel spins."]}, "run_times": {"relaxation_and_ground_state": ["The learned potential PET-MAD, first guess at the structure, which DFT may not use (6 atoms): 12 s on 4 vCPUs (AMD EPYC).", "r²SCAN single point, 5 runs (6 atoms): from 8 s (360 k-points, light settings) to 15 s (1,134 k-points) on 4 vCPUs, summing to 54 s.", "r²SCAN relaxation (6 atoms, 490 k-points, 5 steps): 13 s on 4 vCPUs (Intel Xeon).", "r²SCAN relaxation (6 atoms, 1,134 k-points, 4 steps): 9 s on 16 vCPUs (AMD EPYC).", "r²SCAN single point with band energies (6 atoms, 539 k-points, bands at 180 k-points): 13 s on 4 vCPUs (Intel Xeon).", "Together these used 8.5 vCPU-minutes."]}}